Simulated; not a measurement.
{"formula": "La2Zr2O7", "space_group": "Fd-3m", "property": "dielectric response", "method": {"name": "r²SCAN perturbation theory, at 0 K", "program": "dft", "known_error": "In our tests against measurements, in r²SCAN, electronic permittivities under 5, in transition metals' compounds, were typically 10% off (4 crystals), and static ones from 20 to 40 were 16% off (20, mostly measured at room temperature)."}, "notes": ["The indices and the reflectance, at normal incidence, hold well below the gap and above the vibrations, and the polarisability is by Clausius and Mossotti's relation.", "Tensors have x along a and y in the plane of a and b, and a Born tensor is that of the atom at its site's listed position, with a row for each direction of the field. An element's sites are numbered in the structure's order.", "The listed frequencies are harmonic, at Γ and transverse, with each degenerate set given once. Stability away from Γ wasn't calculated.", "The remaining notes are on the crystal's structure and ground state.", "The gap in r²SCAN is typically 20 to 30% too narrow, by our tests."], "caution": "The crystal's structure or ground state is in some doubt; see the notes after the results.", "values": {"static_permittivity": 30.2, "electronic_permittivity": 4.46, "ionic_permittivity": 25.7, "refractive_index": 2.11, "principal_refractive_indices": [2.113, 2.113, 2.113], "birefringence": 0.0, "reflectance_below_the_gap": 0.128, "electronic_polarisability_Å3_per_formula_unit": 20.2, "static_permittivity_tensor": [[30.2, 0, 0], [0, 30.2, 0], [0, 0, 30.2]], "electronic_permittivity_tensor": [[4.46, 0, 0], [0, 4.46, 0], [0, 0, 4.46]], "born_charges_e": [{"site": "La", "mean": 4.12, "tensor": [[4.12, 0.16, 0.16], [0.16, 4.12, 0.16], [0.16, 0.16, 4.12]]}, {"site": "Zr", "mean": 5.64, "tensor": [[5.64, -0.33, -0.33], [-0.33, 5.64, -0.33], [-0.33, -0.33, 5.64]]}, {"site": "O1", "mean": -2.81}, {"site": "O2", "mean": -2.78, "tensor": [[-2.46, 0, 0], [0, -2.95, -1.0], [0, -1.0, -2.95]]}], "infrared_active_frequencies_cm-1": [98, 133, 192, 223, 318, 352, 481], "permittivity_that_each_adds": [2.36, 5.44, 8.88, 0.28, 7.95, 0.18, 0.66], "other_optical_frequencies_cm-1": [54, 93, 133, 135, 240, 245, 277, 289, 293, 304, 356, 374, 382, 483, 508, 540, 543, 737], "highest_polar_longitudinal_frequency_cm-1": 654}, "measured": ["Measured: static permittivity 25 (ceramic)."], "structure": {"origin_choice": 2, "cell": {"a": 10.814}, "sites": [["La", "16c", 0, 0, 0], ["Zr", "16d", 0.5, 0.5, 0.5], ["O", "8a", 0.125, 0.125, 0.125], ["O", "48f", 0.4184, 0.125, 0.125]], "relaxed_in": "r²SCAN", "starting_structure": "a measured one from the Crystallography Open Database"}, "ground_state": {"method": "r²SCAN", "program": "dft", "energy_above_hull_meV_per_atom": 0, "magnetic_order": "none"}, "notes_on_the_results": {"notes": ["Of the 25.7 that the ions add to the mean permittivity, 8.88 comes from the vibration at 192 cm⁻¹ (kinetic energy 49% Zr and 44% O), 7.95 from that at 318 cm⁻¹ (46% Zr and 44% O) and 5.44 from that at 133 cm⁻¹ (85% La and 11% O). The lowest vibration that adds 0.1 or more is at 98 cm⁻¹ (47% Zr, 41% La and 11% O), and adds 2.36. The polar vibrations' mean frequency, weighted by what each adds and taken over inverse squares, is 171 cm⁻¹.", "The lowest optical vibration's kinetic energy is 99% La, and the highest one's 100% O.", "The structure's symmetry forbids piezoelectricity.", "The remaining notes are on the crystal's structure and ground state.", "Learned potentials relaxed some other structures of this formula and put them higher, and DFT didn't calculate them, so one may still be lower."]}, "run_times": {"this_property": ["r²SCAN DFPT Γ-point phonons, permittivity and Born charges with their ground state (22 atoms, 3×3×3 k-mesh, 4×4×4 k-mesh for the field's response in a reduced basis): 3.0 min on 16 vCPUs (AMD EPYC)."]}}